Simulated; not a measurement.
{"formula": "Na2BaThF8", "space_group": "C2", "property": "spin–orbit splittings at the band edges", "method": {"name": "r²SCAN with spin–orbit coupling", "program": "dft", "known_error": "In our tests on 11 semiconductors with no atom heavier than tellurium, r²SCAN's split-off energies were typically 5% under the measured ones (in Carrier and Wei, arXiv:cond-mat/0403409), while its gaps are usually too narrow, and its spin splittings have had only one test against measurement (Sakano et al., arXiv:1205.3005)."}, "notes": ["The bands, and so the gap, were made self-consistent with spin–orbit coupling, with no atom moved.", "Coordinates of k are in the reciprocal axes of the conventional cell.", "The remaining notes are on the crystal's structure and ground state.", "The gap of a halide in r²SCAN is typically 25 to 35% too narrow, by our tests.", "With spin–orbit coupling a gap in r²SCAN is usually too narrow, so it needn't be nearer the real one than the gap without."], "caution": "The crystal's structure or ground state is in some doubt; see the notes after the results.", "structure": {"cell": {"a": 7.632, "b": 11.867, "c": 5.652, "beta": 130.31}, "sites": [["Na", "2a", 0, 0, 0], ["Na", "2b", 0, 0.1818, 0.5], ["Ba", "2a", 0, 0.4608, 0], ["Th", "2b", 0, 0.721, 0.5], ["F", "4c", 0.1272, 0.8686, 0.8481], ["F", "4c", 0.18, 0.2958, 0.4041], ["F", "4c", 0.2246, 0.576, 0.5157], ["F", "4c", 0.2315, 0.6306, -0.0135]], "relaxed_in": "r²SCAN", "starting_structure": "a calculated one from the Alexandria database"}, "values": {"r²SCAN_gap_without_the_coupling_eV": 7.59, "r²SCAN_gap_with_the_coupling_eV": 7.47, "valence_top_at": "near k = (0.92, 0, −0.42)", "conduction_bottom_at": "Γ", "valence_spin_splitting_meV": 25, "valence_spin_splitting_coefficient_α_eV_Å": 0.14, "conduction_spin_splitting_meV": 0, "conduction_spin_splitting_coefficient_α_eV_Å": 0.09}, "ground_state": {"method": "r²SCAN", "program": "dft", "energy_above_hull_meV_per_atom": 13, "magnetic_order": "none"}, "notes_on_the_results": {"notes": ["Without the coupling, neither edge is a threefold level that lies clear of the other bands, so no split-off energy is given.", "Spins at the valence edge: the band's two branches lie 25 meV apart. The edge lies 0.093 Å⁻¹ from the zone-boundary point k = (1, 0, −0.5), where time reversal makes them meet, and 5.8 meV higher than the band there. Near that point they part by 2αk, with a linear coefficient α of 0.14 eV Å along [0 0 1], 0.06 along [0 1 0], and next to nothing at right angles to both. The spins keep mostly to one axis, roughly along [1 0 3]. Their component along it makes up 96% of their squared length, with each direction of k weighted by its splitting squared. But the spin–orbit field that splits the branches keeps less to one axis than the spins do, since they follow it more fully along some axes than along others. The field's share, which is the largest α² over the sum of α² along α's three principal axes, is 79%, and counts as the overall share. Rashba's pattern makes up 1% of the spins' squared length, with the same weights.", "Spins at the conduction edge: the band's two branches lie within 1 meV of each other. Near Γ they part by 2αk, with a linear coefficient α of 0.09 eV Å roughly along [2 0 3] and next to nothing across it. The spins keep mostly to one axis, roughly along [1 0 −3]. Their component along it makes up 98% of their squared length, with each direction of k weighted by its splitting squared. Rashba's pattern makes up 34% of the spins' squared length, with the same weights.", "The remaining notes are on the crystal's structure and ground state.", "The crystal's relaxation moved far from the starting structure."]}, "run_times": {"this_property": ["r²SCAN+SOC single point with band energies (12 atoms, 45 k-points, with a search for the band edges over many further k-points): 26 s on 16 vCPUs (AMD EPYC)."]}}